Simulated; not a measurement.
{"formula": "Fe2NiInN", "space_group": "P4/mmm", "property": "relaxed structure and formation energy", "method": {"name": "r²SCAN", "program": "dft", "known_error": "On magnetic metals in our tests, it missed measured formation enthalpies by 0.08 eV per atom and volumes by 2% on average. Its competing phases and elements may have used any of our builds. Put on one zero, their energies agreed within 0.13 meV per atom in nine of ten, but about one magnetic run in fifty ended in another state."}, "notes": ["A learned potential took the relaxation's first steps, and DFT finished it. No distortion of lower symmetry was looked for, except any that an order of spins or orbitals brings, so the crystal may be unstable against one.", "The hull is built from a list of measured and predicted phases of these elements, in the same method. Most of those were relaxed by a learned potential and then loosely by DFT, which in a few left the potential's cell as it was.", "In our tests the cohesive energies of 22 transition metals missed by 0.4 eV per atom on average, and a compound carries its elements' errors in proportion.", "The states at the Fermi level are averaged over about 0.1 eV.", "Our list of phases has no other structure of this formula, so none was compared.", "r²SCAN can give a metal moments that are too large, or that the real one lacks, and can choose the wrong order."], "structure": {"cell": {"a": 3.888, "c": 3.904}, "sites": [["Fe", "2e", 0, 0.5, 0.5], ["Ni", "1a", 0, 0, 0], ["In", "1c", 0.5, 0.5, 0], ["N", "1b", 0, 0, 0.5]], "relaxed_in": "r²SCAN", "before_relaxation": {"source": "a calculated one from the Alexandria database", "space_group": "P4/mmm", "cell": {"a": 3.859, "c": 3.98}, "sites": [["Fe", "2e", 0, 0.5, 0.5], ["Ni", "1a", 0, 0, 0], ["In", "1c", 0.5, 0.5, 0], ["N", "1b", 0, 0, 0.5]]}}, "values": {"formation_energy_eV_per_atom": -0.067, "energy_above_hull_meV_per_atom": 88, "cohesive_energy_eV_per_atom": 4.3, "band_gap_eV": 0.0, "states_at_fermi_level_per_eV_per_atom": 0.21, "unenhanced_sommerfeld_coefficient_mJ_per_K2_per_mol_of_atoms": 0.5, "density_g_per_cm3": 8.42, "volume_Å3_per_atom": 11.8, "magnetic_order": "antiferromagnetic", "kind_of_order_is_decided_in_this_method": true, "net_moment_μB_per_formula_unit": 0.0, "dimensions_of_bonding": 3, "is_polar": false, "nearest_neighbours_Å": {"Fe–N": 1.94, "Ni–N": 1.95, "Ni–In": 2.75}, "neighbours": {"Fe": "2 N at 1.94 Å (180° apart), 4 Fe at 2.75 Å, 4 Ni at 2.75 Å and 4 In at 2.75 Å", "Ni": "2 N at 1.95 Å (180° apart), 4 In at 2.75 Å and 8 Fe at 2.75 Å", "In": "4 Ni at 2.75 Å and 8 Fe at 2.75 Å [cuboctahedron]", "N": "4 Fe at 1.94 Å and 2 Ni at 1.95 Å [NFe₄Ni₂ octahedron]"}, "shortest_distances_of_other_pairs_Å": {"Ni–Ni": 3.89, "In–In": 3.89}, "lowest_mixture_of_other_formulas": [{"formula": "NiIn", "space_group": "P6/mmm", "share_of_atoms": 0.4, "formation_energy_eV_per_atom": -0.222, "structure_is_from": "the Materials Project"}, {"formula": "FeN", "space_group": "F-43m", "share_of_atoms": 0.343, "formation_energy_eV_per_atom": -0.15, "structure_is_from": "the Materials Project"}, {"formula": "Fe8N", "space_group": "I4/mmm", "share_of_atoms": 0.257, "formation_energy_eV_per_atom": -0.06, "structure_is_from": "the Materials Project"}], "energy_above_that_mixture_meV_per_atom": 88}, "notes_on_the_results": {"notes": ["The formation energy is relative to ferromagnetic bcc Fe, ferromagnetic fcc Ni, tetragonal In and N₂ molecules.", "Its electrons could fill whole bands, but these overlap the next by at least 1.12 eV."]}, "run_times": {"relaxation_and_ground_state": ["The learned potential PET-OMat, first guess at the structure, which DFT may not use (5 atoms): 11 s on 4 vCPUs (AMD EPYC).", "r²SCAN single point, 17 runs: from 7 s (5 atoms, 588 k-points, light settings) to 26 s (5 atoms, 1,458 k-points, spin-polarised) on 4 vCPUs, summing to 4.0 min.", "r²SCAN single point, 3 runs (spin-polarised): from 13 s (20 atoms, 192 k-points, light settings) to 21 s (10 atoms, 9×9×9 k-mesh) on 16 vCPUs (Intel Xeon), summing to 50 s.", "r²SCAN relaxation (5 atoms, 640 k-points, spin-polarised, 6 steps): 40 s on 4 vCPUs (Intel Xeon).", "r²SCAN relaxation, 3 runs (spin-polarised): from 5 s (5 atoms, 600 k-points, 5 steps) to 19 s (10 atoms, 7×7×7 k-mesh, 7 steps) on 16 vCPUs, summing to 41 s.", "r²SCAN single point (5 atoms, 432 k-points, spin-polarised, light settings): 16 s on 4 vCPUs (Intel Xeon).", "r²SCAN single point with band energies (5 atoms, 1,458 k-points, bands at 585 k-points, spin-polarised): 9 s on 16 vCPUs (AMD EPYC).", "Together these used 47 vCPU-minutes."]}}